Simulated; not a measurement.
{"formula": "SbCl3F2", "space_group": "I-4", "property": "Bader charges", "method": {"name": "r²SCAN+rVV10, with Bader's analysis of the density", "program": "our DFT code", "known_error": "In our tests on over 100 crystals, our DFT code's and VASP's mean charges of an element differed by 0.01 e in the median, and by about 0.3 e at most, in perchlorates, where our DFT code's match a calculation with all the electrons."}, "notes": ["Sites are numbered by element in the order of the structure's list, and are given only where an element's atoms differ by 0.05 e or more.", "A Bader charge is not an oxidation state: in a salt it's usually smaller, and in an alloy it also counts how the atoms share the space.", "Our own script averages the atoms' charges, and gives any maximum of the density on a bond between two like atoms of a non-metal or metalloid to those atoms.", "The values leave out spin–orbit coupling.", "The remaining notes are on the crystal's structure and ground state.", "In a crystal of molecules, the gap in r²SCAN+rVV10 was typically 35 to 45% narrower than by G₀W₀ in our tests."], "values": {"mean_charges_e": {"Sb": 2.79, "Cl": -0.45, "F": -0.72}, "charges_of_unlike_sites_e": {"Cl1": -0.42, "Cl2": -0.47, "Cl3": -0.46, "F1": -0.68, "F2": -0.75}, "mean_basin_volumes_Å3": {"Sb": 10.8, "Cl": 32.5, "F": 15.2}}, "structure": {"cell": {"a": 12.787, "c": 7}, "sites": [["Sb", "8g", 0.0459, 0.2234, 0.0198], ["Cl", "8g", 0.04, 0.1838, 0.3403], ["Cl", "8g", 0.0649, 0.635, 0.0166], ["Cl", "8g", 0.1941, 0.7049, 0.4908], ["F", "8g", 0.0394, 0.2056, 0.7536], ["F", "8g", 0.0798, 0.8786, 0.0037]], "relaxed_in": "r²SCAN+rVV10", "starting_structure": "a measured one from the Crystallography Open Database"}, "ground_state": {"method": "r²SCAN+rVV10", "program": "our DFT code", "energy_above_hull_meV_per_atom": 0, "magnetic_order": "none"}, "notes_on_the_results": {"notes": ["The basins leave out 3% of the cell, where the density is under 0.001 electrons per bohr³.", "The remaining notes are on the crystal's structure and ground state.", "Its volume ends 8% smaller and its cell's c ends 8% shorter than in the measured structure from which it began. The calculation leaves out thermal and zero-point expansion."]}, "run_times": {"this_property": ["Our DFT code, r²SCAN+rVV10 single point with Bader charges (24 atoms, 81 k-points): 29 s on 16 vCPUs (Intel Xeon)."]}}